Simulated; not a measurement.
{"formula": "BaCuZnF7", "space_group": "P2_1/c", "property": "magnetic ground state among collinear orders", "method": {"name": "r²SCAN", "program": "dft", "known_error": "On insulators without a U in our tests, it told rightly whether a magnet has a net moment or is an antiferromagnet in 124 of 135, missed measured ordered moments by 0.4 μB on average, and gave an order to 9 of 22 that really have none. Its competing phases and elements may have used any of our builds. Put on one zero, their energies agreed within 0.13 meV per atom in nine of ten, but about one magnetic run in fifty ended in another state."}, "notes": ["The moments are spins alone, and a site's is that within a sphere whose radius is about 0.4 of its atom's shortest bond.", "A label such as F1 counts that element's sites, in the structure's order."], "caution": "Some of these results are doubtful; see the notes after them.", "structure": {"cell": {"a": 5.52, "b": 9.822, "c": 9.495, "beta": 93.06}, "sites": [["Ba", "4e", 0.2415, 0.1819, 0.0002], ["Cu", "4e", 0.305, 0.614, 0.1871], ["Zn", "4e", 0.1965, 0.6011, 0.8113], ["F", "4e", 0.0253, 0.7067, 0.2483], ["F", "4e", 0.1174, 0.5437, 0.6232], ["F", "4e", 0.1388, 0.0467, 0.6301], ["F", "4e", 0.2394, 0.691, 0.0029], ["F", "4e", 0.3853, 0.5433, 0.3646], ["F", "4e", 0.3948, 0.0558, 0.3776], ["F", "4e", 0.4767, 0.724, 0.7463]], "relaxed_in": "r²SCAN", "starting_structure": "a calculated one from the Materials Project"}, "values": {"magnetic_order": "antiferromagnetic", "kind_of_order_is_decided_in_this_method": true, "net_moment_μB_per_formula_unit": 0.0, "site_moments_μB": {"Cu": [1.2, -1.2], "F1": [0.12, -0.12], "F3": [0.12, -0.12], "F4": [0.09, -0.09], "F5": [0.15, -0.15], "F6": [0.12, -0.12], "F7": [0.13, -0.13]}, "list_of_orders": [{"order": "the ground state's order (spins opposed in all of the Cu–Cu pairs at 4.81 Å, all at 5.26 Å, none at 5.45 Å and all at 5.47 Å)", "energy_meV_per_magnetic_atom": -1.8}, {"order": "spins opposed in none of the Cu–Cu pairs at 4.81 Å, all at 5.26 Å, none at 5.45 Å and none at 5.47 Å", "energy_meV_per_magnetic_atom": -1.6}, {"order": "spins opposed in none of the Cu–Cu pairs at 4.81 Å, all at 5.26 Å, half at 5.45 Å and half at 5.47 Å", "energy_meV_per_magnetic_atom": -1.3}, {"order": "spins opposed in all of the Cu–Cu pairs at 4.81 Å, none at 5.26 Å, all at 5.45 Å and none at 5.47 Å", "energy_meV_per_magnetic_atom": -0.8}, {"order": "parallel spins", "energy_meV_per_magnetic_atom": 0}]}, "ground_state": {"method": "r²SCAN", "program": "dft", "energy_above_hull_meV_per_atom": 0}, "notes_on_the_results": {"notes": ["By their coarse meshes of k-points, the list's energies can be several meV off.", "Spins are opposed in all of the Cu–Cu pairs at 4.81 Å and in all at 5.26 Å. The spins form alternating (100) layers, 2.1 to 3.4 Å apart.", "This is the lowest state found from 14 collinear starts. The list's distances and energies, per Cu, are from rougher runs with fewer k-points, on the structure relaxed from parallel spins. With the full k-points, and relaxed only where that promised a gain, this state lies 1.8 meV per Cu below parallel spins. Relaxing this order promised next to no gain, so its structure is the one to which the parallel start relaxed. The list leaves out further states, from −0.7 up.", "Without a U, the gap in r²SCAN of a compound with moments on an open d shell can be several times too narrow."]}}